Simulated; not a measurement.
{"formula": "TiCo2Sn2", "space_group": "Pmmn", "property": "Bader charges", "method": {"name": "r²SCAN, with Bader's analysis of the density", "program": "our DFT code", "known_error": "In our tests on over 100 crystals, our DFT code's and VASP's mean charges of an element differed by 0.01 e in the median, and by about 0.3 e at most, in perchlorates, where our DFT code's match a calculation with all the electrons."}, "notes": ["Sites are numbered by element in the order of the structure's list, and are given only where an element's atoms differ by 0.05 e or more.", "A Bader charge is not an oxidation state: in a salt it's usually smaller, and in an alloy it also counts how the atoms share the space.", "Our own script averages the atoms' charges, and gives any maximum of the density on a bond between two like atoms of a non-metal or metalloid to those atoms.", "Electrons between the atoms, as in an electride, count as an atom's unless the density has a maximum there.", "The values leave out spin–orbit coupling.", "The remaining notes are on the crystal's structure and ground state.", "r²SCAN puts the magnetic metals Cr, Fe and Co too low in energy beside many of their compounds, so one that has been made can seem unstable, most of all where that element is among its competing phases. r²SCAN puts grey tin, the reference for Sn, about 0.1 eV per atom too far below white tin, the metal (against the real difference in Mehl et al., arXiv:2010.07168). So a metal's formation energy can be about 0.1 eV too high for each Sn atom, as our fit to measured intermetallics also finds, with a wide scatter. That changes its energy above the hull only where elemental Sn is a competing phase.", "r²SCAN can give a metal moments that are too large, or that the real one lacks, and can choose the wrong order."], "caution": "The crystal's structure or ground state is in some doubt; see the notes after the results.", "values": {"mean_charges_e": {"Ti": 1.34, "Co": -0.74, "Sn": 0.07}, "charges_of_unlike_sites_e": {"Co1": -0.79, "Co2": -0.7, "Sn1": 0.16, "Sn2": -0.03}, "mean_basin_volumes_Å3": {"Ti": 10.6, "Co": 15.0, "Sn": 20.7}}, "structure": {"origin_choice": 2, "cell": {"a": 4.249, "b": 4.263, "c": 9.064}, "sites": [["Ti", "2a", 0.25, 0.25, 0.166], ["Co", "2b", 0.25, 0.75, 0.6781], ["Co", "2b", 0.25, 0.75, 0.9991], ["Sn", "2a", 0.25, 0.25, 0.4885], ["Sn", "2a", 0.25, 0.25, 0.8298]], "relaxed_in": "r²SCAN", "starting_structure": "a calculated one from the Alexandria database"}, "ground_state": {"method": "r²SCAN", "program": "our DFT code", "energy_above_hull_meV_per_atom": 90, "magnetic_order": "ferromagnetic", "kind_of_order_is_decided_in_this_method": false}, "notes_on_the_results": {"notes": ["The remaining notes are on the crystal's structure and ground state.", "The magnetic order is undecided, since the lowest states are too close to rank with confidence."]}, "run_times": {"this_property": ["Our DFT code, r²SCAN single point with Bader charges (10 atoms, 512 k-points, spin-polarised): 58 s on 16 vCPUs (AMD EPYC)."]}}